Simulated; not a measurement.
{"formula": "CsMg4Sb2As", "space_group": "P4/mmm", "property": "band gap", "method": {"name": "HSE06, without phonons or spin–orbit coupling, but for the values that name the coupling", "program": "dft", "known_error": "In our tests on 150 semiconductors to which it gave 1 to 4 eV, HSE06 missed the measured gap by 0.3 eV on average, and was up to about 1 eV too narrow in ionic ones."}, "notes": ["The change that spin–orbit coupling makes to the gap is from HSE06 made self-consistent with it.", "In our tests on 16 gaps under 4 eV, HSE06 with the coupling was 0.2 eV narrower than measured on average, and it can be 1 eV narrower in an ionic crystal."], "values": {"band_gap_eV": 1.42, "gap_type": "direct", "valence_top_at": "Γ", "conduction_bottom_at": "Γ", "least_direct_gap_eV": 1.42, "band_gap_with_spin_orbit_eV": 1.23, "least_direct_gap_with_spin_orbit_eV": 1.23}, "structure": {"cell": {"a": 4.621, "c": 11.14}, "sites": [["Cs", "1a", 0, 0, 0], ["Mg", "4i", 0, 0.5, 0.3505], ["Sb", "2h", 0.5, 0.5, 0.2107], ["As", "1b", 0, 0, 0.5]], "relaxed_in": "r²SCAN+rVV10", "starting_structure": "a calculated one from the Open Quantum Materials Database"}, "ground_state": {"method": "r²SCAN+rVV10", "program": "dft", "energy_above_hull_meV_per_atom": 24, "band_gap_eV": 1.21, "band_gap_with_spin_orbit_eV": 1.04, "magnetic_order": "none"}, "run_times": {"this_property": ["HSE06 single point with band energies (8 atoms, 64 k-points, bands at 1 k-point): 8 s on 16 vCPUs (AMD EPYC).", "HSE06 single point (8 atoms, 16 k-points): 8 s on 16 vCPUs (AMD EPYC).", "HSE06+SOC single point (8 atoms, 16 k-points): 21 s on 16 vCPUs (AMD EPYC).", "Together these used 9.9 vCPU-minutes."]}}